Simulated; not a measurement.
{"formula": "Pt3P2", "space_group": "C2/c", "property": "band gap", "method": {"name": "HSE06, without phonons or spin–orbit coupling, but for the values that name the coupling", "program": "dft", "known_error": "In our tests HSE06 closed several narrow gaps, of up to 0.3 eV, and an optical one of 0.75 eV. A zero can also be false where the real crystal has a lower symmetry."}, "values": {"band_gap_eV": 0.0, "band_gap_with_spin_orbit_eV": 0.0}, "structure": {"cell": {"a": 11.488, "b": 5.901, "c": 5.203, "beta": 117.44}, "sites": [["Pt", "4e", 0, 0.0498, 0.25], ["Pt", "8f", 0.1245, 0.4038, 0.6639], ["P", "8f", 0.1537, 0.217, 0.1078]], "relaxed_in": "r²SCAN", "starting_structure": "a calculated one from the Alexandria database"}, "ground_state": {"method": "r²SCAN", "program": "dft", "energy_above_hull_meV_per_atom": 96, "band_gap_eV": 0.0, "band_gap_with_spin_orbit_eV": 0.0, "magnetic_order": "none"}, "notes_on_the_results": {"notes": ["When HSE06 is made self-consistent with spin–orbit coupling, there is still no gap."]}, "run_times": {"this_property": ["HSE06 single point with band energies (10 atoms, 5×5×5 k-mesh, bands at 13 k-points): 17 s on 16 vCPUs (AMD EPYC).", "r²SCAN+SOC single point with band energies (10 atoms, 200 k-points, with a search for the band edges over many further k-points): 35 s on 16 vCPUs (Intel Xeon).", "HSE06+SOC single point with band energies (10 atoms, 5×5×5 k-mesh, bands at 4 k-points): 4.4 min on 32 vCPUs (Intel Xeon).", "Together these used 2.6 vCPU-hours."]}}